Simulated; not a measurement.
{"formula": "C5H12CuN2O4", "space_group": "P-1", "property": "relaxed structure and formation energy", "method": {"name": "r²SCAN+rVV10", "program": "dft", "known_error": "On molecular and organic crystals with hydrogen in our tests, none with a Hubbard U, it put 14 formation energies 0.1 eV per atom below their measured enthalpies, and made volumes 5% too small, on average. Its competing phases and elements may have used any of our builds. Put on one zero, their energies agreed within 0.13 meV per atom in nine of ten, but about one magnetic run in fifty ended in another state."}, "notes": ["The hull is built from a list of measured and predicted phases of these elements, in the same method. Most of those were relaxed by a learned potential and then loosely by DFT, which in a few left the potential's cell as it was.", "In our tests the cohesive energies of 22 transition metals missed by 0.4 eV per atom on average, and a compound carries its elements' errors in proportion.", "The formation energy leaves out zero-point energy, which matters with so much hydrogen.", "The cohesive energy is relative to free atoms, and not to free molecules.", "An organic compound can lie far above the hull and still keep, since its bonds change only over high barriers.", "The groups are judged by their atoms' distances, and leave out bonds to metals.", "A label such as N1 counts that element's sites, in the structure's order.", "The formation energy is relative to N₂ molecules, H₂ molecules, fcc Cu, graphite and O₂ molecules.", "Our list of phases has no other structure of this formula, so none was compared.", "r²SCAN binds monovalent Cu in oxides too weakly against divalent Cu and the metal, by about 0.1 eV for each Cu atom in our test against measurement. So it makes Cu₂O unstable against CuO and Cu, though the real one is stable.", "Its gap is called direct or indirect in the zone of the magnetic cell, which is twice as large as the crystal's primitive cell and folds its bands.", "Without a U, the gap in r²SCAN+rVV10 of a compound with moments on an open d shell can be several times too narrow.", "r²SCAN+rVV10 can choose the wrong magnetic order, or give one to a crystal that really has none."], "caution": "Some of these results are doubtful; see the notes after them.", "values": {"formation_energy_eV_per_atom": -0.274, "energy_above_hull_meV_per_atom": 359, "cohesive_energy_eV_per_atom": 4.1, "band_gap_eV": 1.76, "gap_is_direct": false, "least_direct_gap_eV": 1.78, "density_g_per_cm3": 1.92, "volume_Å3_per_atom": 8.23, "magnetic_order": "antiferromagnetic", "kind_of_order_is_decided_in_this_method": true, "net_moment_μB_per_formula_unit": 0.0, "covalent_groups_of_non_metals_per_formula_unit": {"NO3": 1, "C5H12NO": 1}, "dimensions_of_bonding": 0, "is_polar": false, "nearest_neighbours_Å": {"H–C": 1.09, "N–O": 1.23, "C–O": 1.42, "N–C": 1.47, "Cu–O": 1.92}, "neighbours": {"N1": "3 O (1 at 1.23, 1 at 1.24 and 1 at 1.30 Å)", "N2": "3 C (1 at 1.47, 1 at 1.48 and 1 at 1.49 Å) and 1 Cu at 2.02 Å", "H1, H2, H3, H4, H5, H6, H7, H8, H9, H10, H11 and H12": "1 C at 1.09 to 1.10 Å", "Cu": "5 O (3 at 1.92 to 1.98 and 2 at 2.67 to 2.71 Å) and 1 N at 2.02 Å [CuO₃N square, angles 79 to 97°; 1 more N at 2.72 Å]", "C1 and C3": "3 H at 1.09 to 1.10 Å and 1 N at 1.47 to 1.48 Å", "C2": "2 H at 1.09 and 1.10 Å (107° apart), 1 N at 1.49 Å and 1 C at 1.51 Å (N–C–C 115°)", "C4": "2 H at 1.10 Å (108° apart), 1 O at 1.42 Å and 1 C at 1.52 Å (O–C–C 112°)", "C5": "2 H at 1.09 Å (107° apart) and 2 C at 1.51 and 1.52 Å (C–C–C 114°)", "O1": "1 N at 1.30 Å and 2 Cu at 1.98 and 2.71 Å", "O2": "1 N at 1.23 Å", "O3": "1 N at 1.24 Å and 1 Cu at 2.67 Å (N–O–Cu 79°)", "O4": "1 C at 1.42 Å and 2 Cu at 1.92 and 1.95 Å"}, "shortest_distances_of_other_pairs_Å": {"Cu–C": 2.83, "Cu–Cu": 2.99}, "lowest_mixture_of_other_formulas": [{"formula": "(NH4)2CO3·H2O", "space_group": "Pnma", "share_of_atoms": 0.354, "formation_energy_eV_per_atom": -0.855, "structure_is_from": "OQMD"}, {"formula": "NH3·H2O", "space_group": "Pbca", "share_of_atoms": 0.292, "formation_energy_eV_per_atom": -0.675}, {"formula": "C", "share_of_atoms": 0.188}, {"formula": "H2O", "space_group": "R-3", "share_of_atoms": 0.125, "formation_energy_eV_per_atom": -1.067, "structure_is_from": "the Materials Project"}, {"formula": "Cu", "share_of_atoms": 0.042}], "energy_above_that_mixture_meV_per_atom": 359}, "measured": ["Measured at 123 K: a = 6.130 Å, b = 8.295 Å, c = 8.335 Å, α = 103.74°, β = 91.98° and γ = 90.66° (Inorganic Chemistry, 2013; COD 4336183). The relaxed volume is 4.0% smaller. In the measured cell, the relaxed fractional coordinates put every atom but H within 0.07 Å of its measured place, and every H within 0.19 Å. A measured place of H is often rough, above all where it was found with X-rays, which hardly see H and put it too near the atom that it is bonded to.", "Measured: volume 8.57 Å³/atom (123 K, diffraction)."], "structure": {"cell": {"a": 6.071, "b": 8.205, "c": 8.159, "alpha": 103.33, "beta": 92.46, "gamma": 91.15}, "sites": [["N", "2i", 0.0532, 0.27, 0.1815], ["N", "2i", 0.2138, 0.6937, 0.305], ["H", "2i", 0.04, 0.4506, 0.6239], ["H", "2i", 0.0522, 0.2324, 0.5389], ["H", "2i", 0.1286, 0.3196, 0.7569], ["H", "2i", 0.1278, 0.8737, 0.1713], ["H", "2i", 0.1841, 0.9537, 0.3894], ["H", "2i", 0.2772, 0.1381, 0.935], ["H", "2i", 0.3296, 0.7691, 0.5609], ["H", "2i", 0.3239, 0.5496, 0.4711], ["H", "2i", 0.4118, 0.0911, 0.6515], ["H", "2i", 0.4497, 0.8351, 0.9734], ["H", "2i", 0.4698, 0.0466, 0.2369], ["H", "2i", 0.4682, 0.3207, 0.5827], ["Cu", "2i", 0.2972, 0.5193, 0.1], ["C", "2i", 0.0164, 0.3281, 0.6518], ["C", "2i", 0.2404, 0.8658, 0.2771], ["C", "2i", 0.3598, 0.6723, 0.4477], ["C", "2i", 0.4443, 0.1849, 0.9213], ["C", "2i", 0.4729, 0.9152, 0.2434], ["O", "2i", 0.0304, 0.3712, 0.0808], ["O", "2i", 0.0931, 0.8358, 0.82], ["O", "2i", 0.2236, 0.2867, 0.2744], ["O", "2i", 0.4382, 0.3584, 0.9247]], "relaxed_in": "r²SCAN+rVV10", "before_relaxation": {"source": "a measured one from the Crystallography Open Database", "space_group": "P-1", "cell": {"a": 6.13, "b": 8.295, "c": 8.335, "alpha": 103.74, "beta": 91.98, "gamma": 90.66}, "sites": [["N", "2i", 0.0514, 0.2741, 0.1775], ["N", "2i", 0.2125, 0.6923, 0.3016], ["H", "2i", 0.0406, 0.4368, 0.6338], ["H", "2i", 0.0477, 0.2415, 0.5538], ["H", "2i", 0.1157, 0.3128, 0.7449], ["H", "2i", 0.1424, 0.8754, 0.1835], ["H", "2i", 0.1917, 0.9439, 0.3774], ["H", "2i", 0.2965, 0.1452, 0.933], ["H", "2i", 0.3224, 0.7555, 0.5417], ["H", "2i", 0.3297, 0.5603, 0.4614], ["H", "2i", 0.4301, 0.1065, 0.666], ["H", "2i", 0.4594, 0.8366, 0.9891], ["H", "2i", 0.4766, 0.0312, 0.2462], ["H", "2i", 0.4914, 0.3173, 0.5838], ["Cu", "2i", 0.2975, 0.5192, 0.0984], ["C", "2i", 0.0174, 0.3263, 0.654], ["C", "2i", 0.2398, 0.8641, 0.2773], ["C", "2i", 0.3555, 0.6709, 0.4422], ["C", "2i", 0.4462, 0.1847, 0.9196], ["C", "2i", 0.4708, 0.9114, 0.2438], ["O", "2i", 0.0307, 0.3739, 0.0783], ["O", "2i", 0.0931, 0.829, 0.8237], ["O", "2i", 0.2189, 0.2903, 0.2686], ["O", "2i", 0.4442, 0.3592, 0.9299]]}}, "notes_on_the_results": {"notes": ["DFT reaches this structure both by itself and after a learned potential has taken the relaxation's first steps. No distortion of lower symmetry was looked for, except any that an order of spins or orbitals brings, so the crystal may be unstable against one.", "Some of its opposed spins lie within one molecule or ion, so they may only be paired there, with no long-range order.", "Through its 3 O, N1 shares an edge with 1 Cu, and a corner with 1 Cu. Through its 5 O, Cu shares edges with 1 N and 2 Cu, and a corner with 1 N. That count leaves out C.", "The strongest bonds, judged by their lengths, form separate Cu₂C₁₀O₈N₄H₂₄ groups, and the shortest contact between those is H–H at 2.22 Å. Between atoms other than H it is Cu–O at 2.71 Å.", "The relaxed crystal is itself among the listed phases, and the Materials Project or the COD lists a sample in its space group."]}, "run_times": {"relaxation_and_ground_state": ["The learned potential PET-MAD, first guess at the structure, which DFT may not use (48 atoms): 32 s on 4 vCPUs (AMD EPYC).", "r²SCAN+rVV10 single point, 21 runs: from 6 s (48 atoms, 18 k-points, light settings) to 14 s (96 atoms, 2×2×2 k-mesh, spin-polarised, light settings) on 16 vCPUs (AMD EPYC), summing to 3.5 min.", "r²SCAN+rVV10 relaxation, 5 runs (spin-polarised): from 29 s (48 atoms, 96 k-points, 2 steps) to 71 s (96 atoms, 12 k-points, 12 steps) on 16 vCPUs (AMD EPYC), summing to 4.2 min.", "r²SCAN+rVV10 single point with band energies, 2 runs (96 atoms, 60 k-points, spin-polarised): 98 s (bands at 46 k-points) and 1.9 min (bands at 70 k-points) on 16 vCPUs (AMD EPYC).", "Together these used 3.0 vCPU-hours."]}}